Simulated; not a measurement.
{"material": "amorphous Sc₀.₆Nb₀.₄O₁.₉ on GaN", "family": "amorphous insulators on GaN and silicon carbide", "design": {"channel": "GaN", "host": "Sc", "guest": "Nb", "share": 0.4, "nitrogen": 0}, "what": "one cell of amorphous Sc₀.₆Nb₀.₄O₁.₉", "formula": "Nb14Sc22O68", "method": "Quenched from the melt with the learned potential PET-MAD, which also gave the vibrations, and relaxed with its cell in r²SCAN (our DFT code). The gap with vibrations is from one snapshot, so its difference from the gap at rest is noisy. A gap is at Γ. It passes over one filled level for every 20 anions, and up to as many empty ones that are spread over fewer than ten atoms. The number of empty levels that are passed over is 0 in r²SCAN, 0 in HSE06, and in dielectric-dependent PBE0 0 at rest and 1 in the snapshot. So those four gaps may not all end on the same level. With no empty level passed over in each, and the same filled ones, the gaps would be 3.78, 4.84, 5.54 and 5.43 eV. Our DFT code is version 0.2.0, and VASP is version 6.6.1, in our patched build r10. PET-MAD gives forces in two ways, as the gradient of its energy and by a quicker direct prediction, which needn't agree with it. This cell was quenched with the gradient, and the glasses in the method's own check against measurements with the direct forces. The optical permittivity is from r²SCAN in VASP.", "check_against_measurements": {"summary": "Barriers for holes were compared with 18 photoemission values from three groups, mostly of simple oxides on GaN. A change of insulator within one group's values was 0.63 eV off, against 1.03 eV for predicting no change, but among the metal oxides alone it was hardly better than predicting no change. Barriers for electrons failed the same check (1.6 eV off, no better than no change), and oxynitrides, the interface's own dipole and the other properties are unchecked.", "properties": {"barrier for holes": {"bar": "missed, with an error in a change of 0.63 eV, where 0.5 was allowed and predicting no change gives 1.03", "least_change_taken_as_resolved": "0.65 eV"}}, "failed": {"barrier for electrons": "an error in a change of 1.63 eV, against a bar of 0.50 and 1.60 for predicting no change"}}, "known_limit": "Against 12 measured cases on GaN and SiC, ten of this method's conduction edges were within about 0.8 eV, as often high as low. MgO's was about 3 eV too low, and that of an oxide of Al and Ti 1.5 eV too high. So a change in the barrier for electrons between insulators was no better than predicting none.", "caveats": ["By our own rule, a cell is partly crystallised if its cations' strongest Bragg peak is over half a perfect crystal's. Glassy ones have 0.15 to 0.4 of it, and some lie between.", "The hybrid's gaps of these glasses can miss those of real films by about 2 eV either way. Silica's is 9.9 eV against a measured 8.9 (Afanas'ev and Stesmans, 2000), and MgO's barriers on GaN are 2.3 eV for holes and 0.1 for electrons, against a measured 1.2 and 2.8 (Supardan and colleagues, 2019)."], "quench_ps": 13.8, "partly_crystallised": false, "density_g_cm3": 3.974, "optical_permittivity_zz": 4.129, "gap_ev": {"r2scan": 3.78, "hse06": 4.842, "dielectric_dependent_pbe0": 5.54, "dielectric_dependent_pbe0_with_vibrations": 5.613}, "cations": {"Nb": {"anions_around": 5.714, "median_bond_angstrom": 1.965}, "Sc": {"anions_around": 5.727, "median_bond_angstrom": 2.098}}, "largest_force_left_ev_angstrom": 0.041, "structure_from_learned_potential": {"lattice_angstrom": [[11.231, 0.0, 0.0], [0.0, 11.231, 0.0], [0.0, 0.0, 11.231]], "sites_fractional": [["O", 0.3236, 0.8666, 0.1526], ["O", 0.9713, 0.6745, 0.3299], ["O", 0.6355, 0.9195, 0.5364], ["O", 0.1884, 0.4823, 0.3357], ["O", 0.3137, 0.1838, 0.6797], ["O", 0.849, 0.043, 0.4345], ["Sc", 0.7258, 0.1852, 0.8108], ["Sc", 0.2817, 0.7252, 0.7973], ["Sc", 0.6739, 0.8361, 0.098], ["O", 0.6226, 0.2506, 0.9638], ["Sc", 0.2996, 0.0162, 0.7463], ["O", 0.5007, 0.0423, 0.06], ["O", 0.13, 0.7934, 0.4897], ["Sc", 0.303, 0.8656, 0.5091], ["Sc", 0.4072, 0.999, 0.2386], ["O", 0.9561, 0.2418, 0.6833], ["Nb", 0.1423, 0.0714, 0.3282], ["O", 0.6818, 0.8187, 0.9152], ["O", 0.5122, 0.7569, 0.0422], ["O", 0.1233, 0.3635, 0.5701], ["Nb", 0.8959, 0.0798, 0.0463], ["Nb", 0.9249, 0.1086, 0.5635], ["Sc", 0.6509, 0.5576, 0.6673], ["O", 0.7762, 0.5329, 0.3204], ["O", 0.6974, 0.5985, 0.8327], ["O", 0.2245, 0.3189, 0.0858], ["Sc", 0.8078, 0.8844, 0.518], ["O", 0.0038, 0.236, 0.9899], ["O", 0.0907, 0.1161, 0.5098], ["O", 0.242, 0.0956, 0.1899], ["Nb", 0.9732, 0.3708, 0.8883], ["O", 0.1421, 0.3335, 0.8138], ["O", 0.7976, 0.7173, 0.1348], ["O", 0.246, 0.7924, 0.9546], ["Sc", 0.6098, 0.4779, 0.2531], ["O", 0.2856, 0.5476, 0.836], ["Nb", 0.563, 0.7103, 0.8864], ["O", 0.0495, 0.0229, 0.0464], ["O", 0.3251, 0.2632, 0.397], ["Nb", 0.4888, 0.2681, 0.3805], ["O", 0.5112, 0.1422, 0.2696], ["O", 0.0452, 0.9508, 0.2923], ["O", 0.5452, 0.1921, 0.5191], ["Sc", 0.175, 0.1503, 0.0247], ["Sc", 0.9237, 0.8201, 0.2196], ["Nb", 0.5823, 0.7673, 0.3815], ["Nb", 0.1288, 0.6404, 0.4038], ["O", 0.1145, 0.676, 0.7428], ["O", 0.4418, 0.8278, 0.8298], ["O", 0.5688, 0.891, 0.2653], ["Sc", 0.365, 0.432, 0.0535], ["O", 0.5872, 0.4032, 0.7464], ["Sc", 0.397, 0.9, 0.9929], ["Sc", 0.053, 0.8089, 0.6486], ["O", 0.4196, 0.9854, 0.6055], ["O", 0.8238, 0.074, 0.9011], ["O", 0.6698, 0.6662, 0.5138], ["O", 0.9803, 0.4688, 0.7348], ["O", 0.9535, 0.4132, 0.2208], ["O", 0.9353, 0.9566, 0.636], ["O", 0.4879, 0.6202, 0.7302], ["O", 0.7147, 0.4663, 0.0984], ["Sc", 0.6656, 0.4406, 0.9298], ["Nb", 0.157, 0.223, 0.6836], ["O", 0.2908, 0.9934, 0.387], ["O", 0.7811, 0.7892, 0.3673], ["O", 0.2248, 0.7132, 0.294], ["O", 0.3114, 0.0624, 0.9223], ["O", 0.6696, 0.3075, 0.3042], ["Nb", 0.4258, 0.4545, 0.7844], ["Sc", 0.8589, 0.2844, 0.2936], ["O", 0.5552, 0.0975, 0.7802], ["O", 0.2682, 0.5774, 0.0978], ["O", 0.8107, 0.3422, 0.8567], ["O", 0.822, 0.9488, 0.1263], ["O", 0.504, 0.5314, 0.9481], ["O", 0.4817, 0.4363, 0.4063], ["Sc", 0.4691, 0.1623, 0.9245], ["O", 0.3948, 0.3287, 0.8996], ["O", 0.8995, 0.7355, 0.5707], ["Sc", 0.1626, 0.5076, 0.7038], ["O", 0.2222, 0.5851, 0.5395], ["Sc", 0.6211, 0.2208, 0.146], ["O", 0.7933, 0.4867, 0.5727], ["O", 0.888, 0.2755, 0.4726], ["O", 0.963, 0.4925, 0.9909], ["O", 0.1272, 0.0777, 0.7549], ["O", 0.4891, 0.363, 0.1654], ["Sc", 0.121, 0.3639, 0.2222], ["Nb", 0.9405, 0.3973, 0.5814], ["Sc", 0.299, 0.4324, 0.4691], ["Nb", 0.5724, 0.0556, 0.6121], ["O", 0.5616, 0.6482, 0.276], ["Nb", 0.2152, 0.7309, 0.1159], ["O", 0.048, 0.2096, 0.2828], ["O", 0.4383, 0.7694, 0.4591], ["O", 0.8065, 0.1884, 0.1492], ["O", 0.3398, 0.4182, 0.6486], ["O", 0.2346, 0.8636, 0.6814], ["Nb", 0.8345, 0.6245, 0.4489], ["O", 0.0518, 0.7403, 0.1174], ["Sc", 0.8641, 0.5509, 0.1437], ["O", 0.7442, 0.1139, 0.6461], ["O", 0.9905, 0.5274, 0.4821]]}, "structure_after_r2scan": {"lattice_angstrom": [[10.889, 0.045, 0.186], [0.045, 11.25, 0.232], [0.186, 0.232, 11.529]], "sites_fractional": [["O", 0.3093, 0.8598, 0.1485], ["O", 0.9747, 0.6964, 0.3427], ["O", 0.649, 0.9191, 0.5813], ["O", 0.1943, 0.4837, 0.346], ["O", 0.3121, 0.1764, 0.6716], ["O", 0.8366, 0.0573, 0.4348], ["Sc", 0.7298, 0.1984, 0.808], ["Sc", 0.2736, 0.7198, 0.8008], ["Sc", 0.6591, 0.8515, 0.0849], ["O", 0.626, 0.2496, 0.9682], ["Sc", 0.2945, 0.0126, 0.7576], ["O", 0.5102, 0.0054, 0.0518], ["O", 0.1375, 0.7917, 0.497], ["Sc", 0.3033, 0.8782, 0.5216], ["Sc", 0.4074, 0.9883, 0.2307], ["O", 0.9486, 0.2433, 0.6787], ["Nb", 0.1455, 0.0797, 0.3335], ["O", 0.6777, 0.8246, 0.9068], ["O", 0.5077, 0.7446, 0.0378], ["O", 0.1286, 0.3656, 0.5691], ["Nb", 0.896, 0.0856, 0.0413], ["Nb", 0.9107, 0.115, 0.5611], ["Sc", 0.6586, 0.566, 0.671], ["O", 0.7763, 0.5476, 0.3145], ["O", 0.7045, 0.604, 0.8334], ["O", 0.2323, 0.3127, 0.0873], ["Sc", 0.8095, 0.8869, 0.5087], ["O", 0.0106, 0.2359, 0.986], ["O", 0.091, 0.1224, 0.5167], ["O", 0.246, 0.0908, 0.1914], ["Nb", 0.9833, 0.375, 0.8866], ["O", 0.1431, 0.3304, 0.8019], ["O", 0.7874, 0.7269, 0.1371], ["O", 0.237, 0.7706, 0.9605], ["Sc", 0.6099, 0.4784, 0.2576], ["O", 0.2827, 0.5391, 0.8336], ["Nb", 0.563, 0.7111, 0.8841], ["O", 0.0496, 0.0201, 0.0553], ["O", 0.3197, 0.2552, 0.3915], ["Nb", 0.4878, 0.2535, 0.3683], ["O", 0.5126, 0.1433, 0.2453], ["O", 0.0386, 0.9661, 0.3041], ["O", 0.5462, 0.1664, 0.4986], ["Sc", 0.1787, 0.1503, 0.0336], ["Sc", 0.9092, 0.8275, 0.2195], ["Nb", 0.5756, 0.7533, 0.3724], ["Nb", 0.1351, 0.6423, 0.4116], ["O", 0.1116, 0.6681, 0.7374], ["O", 0.4326, 0.8262, 0.8302], ["O", 0.5638, 0.8802, 0.257], ["Sc", 0.3703, 0.4289, 0.0504], ["O", 0.6017, 0.4066, 0.7521], ["Sc", 0.3847, 0.8886, 0.9922], ["Sc", 0.0439, 0.8037, 0.6484], ["O", 0.4181, 0.9822, 0.6196], ["O", 0.8273, 0.0833, 0.8978], ["O", 0.6602, 0.6613, 0.5059], ["O", 0.9767, 0.4675, 0.7275], ["O", 0.9598, 0.4277, 0.2176], ["O", 0.9308, 0.9581, 0.6247], ["O", 0.4909, 0.6221, 0.7344], ["O", 0.7191, 0.466, 0.0977], ["Sc", 0.6721, 0.4461, 0.9316], ["Nb", 0.1506, 0.2141, 0.6769], ["O", 0.297, 0.9947, 0.3867], ["O", 0.7709, 0.7962, 0.3652], ["O", 0.2267, 0.7086, 0.291], ["O", 0.3109, 0.0589, 0.9288], ["O", 0.678, 0.3079, 0.302], ["Nb", 0.429, 0.4479, 0.7858], ["Sc", 0.874, 0.287, 0.2922], ["O", 0.5542, 0.1052, 0.7851], ["O", 0.2475, 0.5544, 0.1121], ["O", 0.8172, 0.3457, 0.863], ["O", 0.8104, 0.9573, 0.1222], ["O", 0.5026, 0.5268, 0.9452], ["O", 0.486, 0.4176, 0.4046], ["Sc", 0.4772, 0.1501, 0.9353], ["O", 0.3999, 0.3207, 0.9002], ["O", 0.8891, 0.7338, 0.5688], ["Sc", 0.1679, 0.5034, 0.6978], ["O", 0.2332, 0.5812, 0.5387], ["Sc", 0.6382, 0.2419, 0.145], ["O", 0.7909, 0.487, 0.5668], ["O", 0.8939, 0.2844, 0.4691], ["O", 0.9739, 0.4968, 0.9826], ["O", 0.1187, 0.0781, 0.7656], ["O", 0.492, 0.3706, 0.168], ["Sc", 0.136, 0.3874, 0.2174], ["Nb", 0.9424, 0.3982, 0.5799], ["Sc", 0.3021, 0.4227, 0.4726], ["Nb", 0.5722, 0.0562, 0.6237], ["O", 0.5309, 0.6367, 0.2816], ["Nb", 0.2062, 0.7161, 0.1214], ["O", 0.0614, 0.2252, 0.2835], ["O", 0.4391, 0.7822, 0.463], ["O", 0.8225, 0.1964, 0.1485], ["O", 0.3536, 0.4154, 0.6499], ["O", 0.2211, 0.8673, 0.6916], ["Nb", 0.8341, 0.6266, 0.4427], ["O", 0.0379, 0.7254, 0.1266], ["Sc", 0.8693, 0.562, 0.1319], ["O", 0.7423, 0.1347, 0.646], ["O", 0.9933, 0.5311, 0.4766]]}, "run_times": ["r²SCAN and HSE06 on the channel's crystal in our DFT code (4 atoms): 11 s on 16 vCPUs (Intel Xeon).", "melt and quench of the insulator on the channel with PET-MAD, 10 runs (287 atoms): 770 to 1,794 s each on 16 vCPUs (AMD EPYC, Intel Xeon).", "r²SCAN relaxation of the stack in our DFT code, 10 runs (377 atoms): 385 to 1,036 s each on 16 vCPUs (AMD EPYC, Intel Xeon).", "melt, quench and vibrations of the glass with PET-MAD, on its energy's gradient, 6 runs (104 atoms): 3,013 to 3,634 s each on 4 vCPUs (AMD EPYC).", "r²SCAN relaxation of the glass in our DFT code, 6 runs (104 atoms): 134 to 355 s each on 16 vCPUs (AMD EPYC, Intel Xeon).", "levels of the glass in our DFT code, once with HSE06 and twice with dielectric-dependent PBE0, 6 runs (104 atoms): 262 to 483 s each on 16 vCPUs (AMD EPYC, Intel Xeon)."]}